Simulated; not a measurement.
{"step": "cyclo[CCH(O)CH2CH2CCHCH2CH]* + O* → cyclo[CCH(O)CH2CH2CCHCHCH]* + OH*", "face": "Rh(211)", "about": "Part of a network of reactions for the thermal atomic layer deposition of Rh on itself. The slab was cut from the crystal at rev-vdW-DF2's lattice (a = 3.811 Å), and is 8.4 Å thick, with its lowest 50% of atoms held. It has (111) terraces three atoms wide, between (100) steps. In rev-vdW-DF2's tests of this slab with Cl, CO and an adatom, a finer k-mesh than the energies' moved an energy of adsorption by up to 0.02 eV (1.3%), a wider cell (where the site was the same) by 0.006 eV (0.4%), and more held layers by 0.03 eV (1.7%), where the percentages are of those energies' mean size. The clean slab has no moment in rev-vdW-DF2, but r²SCAN+rVV10 has a magnetic state that is 2 meV an atom lower, which isn't used.", "method": "Plane-wave PAW DFT in our DFT code. rev-vdW-DF2 made the structures and vibrations, from starts that learned potentials proposed, and r²SCAN+rVV10, optB88-vdW and RPBE are single points on those structures. optB88-vdW is close kin to rev-vdW-DF2, so their agreement shows little, and RPBE has no dispersion, so it binds large fragments too weakly. A star marks what is adsorbed. Each fragment is alone in its cell on a clean face, where a film that grows is crowded and rough. Energies are electronic, with no zero-point energy unless they say so. The slab is Rh120, with its lowest 60 atoms held, in a cell of 1.78 nm² by 25 Å, with a dipole correction. Its k-mesh is 2×2 shifted for structures and 2×2 shifted for energies, which are extrapolated from a Gaussian smearing of 0.2 eV. Each energy had a search for lower electronic states. rev-vdW-DF2's also tested for a magnet, and the other methods have spin only where it found one. Wavenumbers are with the slab held still, so by the reduced mass the stretch of a bond to one of its atoms is too low, by up to about half where that atom is much the lighter. Reactants and products are each at their lowest found, and apart, from runs that aren't among those timed here. Atoms count as bonded within 1.22 times the sum of their covalent radii plus 0.1 Å, and hollows of different stacking aren't told apart.", "search": "The learned potential PET-MAD began 18 scans and 40 guesses with the bonds half made, and refined the lowest, which it also tried at 24 other places. Another learned potential climbed from 32 copies of the lowest tops. DFT tried 4 of the lowest paths, and a lower one may exist. Moves between sites and conformers are taken to be faster than the step. One calculator jumped between all these structures, which is the likely cause of any warning on its trajectory's energy.", "known_errors": ["Against 15 barriers of small molecules on Ru, Rh, Ir and NiAl, derived from measurements (three are those of functionals that match molecular beams, one of them RPBE), the mean absolute error was 0.41 eV (46% of the mean size) in rev-vdW-DF2, 0.50 (55%) in r²SCAN+rVV10, 0.35 (39%) in optB88-vdW and 0.16 (18%) in RPBE. On average rev-vdW-DF2 put the 7 from the gas 0.56 eV (77%) too low, the 5 splittings on the surface 0.29 eV (31%) too low and the 3 recombinations 0.28 eV (22%) too high. In rev-vdW-DF2, 29 differences between them of over 0.2 eV (0.87 on average) were 58% off, and 86% had the right sign. So rev-vdW-DF2 missed our pass mark (0.2 eV and 25%, with differences under 50% off and 85% right in sign). RPBE met it. Trends between faces are barely tested. No measured case had a halogen, a precursor or a large ligand, or was on Mo or a silicide.", "A random 162 steps were searched again on PET-MAD alone, about three times as hard and from another seed. In rev-vdW-DF2 its top was over 0.1 eV lower (about 14% of a typical barrier) in 24, and that much higher in 11. Only 10 of the lower ones were converged saddles that lead to the products, and those were at most 0.5 eV lower.", "As a test of the program alone, VASP made r²SCAN+rVV10 single points on the same structures for 1099 steps of smaller fragments without spin. Its barriers differed from our DFT code's by a mean 0.004 eV (0.6% of their mean size), and by at most 0.03."], "outcome": "The top is a saddle that was converged on DFT's forces, with a negative curvature along its mode. DFT relaxations from its two sides gave the structures before and after it. Those could stop at 0.05 eV/Å, so either may be a shelf and no true minimum.", "top_above_the_reactants_eV": {"rev-vdW-DF2": 1.42, "r²SCAN+rVV10": 1.49, "optB88-vdW": 1.47, "RPBE": 1.51, "range": "0.09 eV, 6% of their mean size (0.07 eV without RPBE)"}, "reaction_energy_eV": {"rev-vdW-DF2": -0.75, "r²SCAN+rVV10": -0.87, "optB88-vdW": -0.71, "RPBE": -0.71, "range": "0.16 eV, 21% of their mean size (0.16 eV without RPBE)", "signs": "agree"}, "rates": {"about": "By transition-state theory, at kT/h over the highest in free energy of the top and the two sides, with no tunnelling, diffusion or count of equivalent paths. Where two fragments meet, a constant is per site, and is to be multiplied by both coverages. The adsorbate's atoms vibrate harmonically on a rigid slab, with imaginary modes and those under 50 cm⁻¹ raised to that, which understates the entropy of what is loosely bound.", "°C": [200, 300, 400], "forward": {"rev-vdW-DF2_zero_point_change_to_the_top_eV": -0.15, "rev-vdW-DF2_prefactor_over_the_top_at_300_°C_per_s": "7.4e+12", "log10_rate_constant_per_s": {"rev-vdW-DF2": [-0.7, 1.7, 3.4], "r²SCAN+rVV10": [-1.5, 1.0, 2.8], "optB88-vdW": [-1.3, 1.2, 3.0], "RPBE": [-1.7, 0.9, 2.7], "range": [1.0, 0.8, 0.7], "range_without_RPBE": [0.8, 0.7, 0.6]}}, "backward": {"rev-vdW-DF2_zero_point_change_to_the_top_eV": -0.15, "rev-vdW-DF2_prefactor_over_the_top_at_300_°C_per_s": "2.5e+12", "log10_rate_constant_per_s": {"rev-vdW-DF2": [-9.2, -5.4, -2.7], "r²SCAN+rVV10": [-11.2, -7.1, -4.2], "optB88-vdW": [-9.3, -5.5, -2.8], "RPBE": [-9.7, -5.8, -3.1], "range": [2.0, 1.7, 1.5], "range_without_RPBE": [2.0, 1.7, 1.5]}}}, "in_rev-vdW-DF2": {"apart": {"cyclo[CCH(O)CH2CH2CCHCH2CH]*": "O to 2 Rh; C to 2 Rh (×2); C to 1 Rh (×2)", "O*": "O to 2 Rh", "OH*": "O to 2 Rh", "cyclo[CCH(O)CH2CH2CCHCHCH]*": "O to 2 Rh; C to 2 Rh (×2); C to 1 Rh (×3)"}, "along_the_path": {"before": {"eV_against_the_top_on_the_structures_mesh": -0.89, "parting_C7–H8_Å": 1.1, "forming_H8–O19_Å": 2.37, "bonded": "O to 2 Rh (×2); C to 2 Rh (×2); C to 1 Rh (×2)"}, "top": {"eV_against_the_top_on_the_structures_mesh": 0.0, "parting_C7–H8_Å": 1.33, "forming_H8–O19_Å": 1.25, "bonded": "O to 2 Rh (×2); C to 2 Rh (×2); C to 1 Rh (×2)"}, "after": {"eV_against_the_top_on_the_structures_mesh": -1.5, "parting_C7–H8_Å": 2.71, "forming_H8–O19_Å": 0.98, "bonded": "O to 2 Rh (×2); C to 2 Rh (×2); C to 1 Rh (×3)"}}, "at_the_top": {"bonds_to_the_slab_Å": {"O1–Rh(s)": [2.03, 2.09], "C4–Rh(s)": [2.05, 2.09], "C5–Rh(s)": [2.13], "C10–Rh(s)": [2.22], "C12–Rh(s)": [2.03, 2.06], "O19–Rh(s)": [1.9, 2.09]}, "own_bonds_Å": {"O1–C2": 1.43, "C2–C4": 1.54, "C4–C5": 1.5, "C5–C7": 1.48, "C7–H8": 1.33, "C7–C10": 1.49, "C10–C12": 1.47, "C12–C13": 1.52, "C2–C16": 1.55, "C13–C16": 1.54, "H8–O19": 1.25}, "bader_charge_e": -1.33, "bader_charges_e": {"O1": -0.95, "C2": 0.48, "C4": -0.19, "C5": -0.09, "C7": -0.13, "C10": -0.09, "C12": -0.19, "C13": 0.04, "C16": 0.03, "O19": -0.8}, "work_function_eV": {"clean": 5.14, "with_it": 4.7}, "d_band_centre_of_the_bonded_atoms_when_clean_eV": -1.7, "largest_move_of_a_slab_atom_Å": 0.19, "wavenumbers_cm-1": "1535i 113 174 178 215 238 262 281 303 324 346 368 397 448 465 493 499 544 625 649 655 722 757 812 825 854 862 897 909 948 950 986 994 1037 1049 1114 1148 1185 1190 1203 1253 1276 1280 1305 1309 1332 1373 1380 1403 2710 2859 2905 2912 2937 2946 2957 2985", "structure_Å": "O1 0.00 0.00 1.36; C2 1.22 0.63 1.76; H3 0.86 1.39 2.48; C4 1.93 1.43 0.66; C5 2.46 2.70 1.26; H6 1.66 3.38 1.61; C7 3.58 2.58 2.20; H8 4.39 3.62 2.05; H9 3.35 2.77 3.27; C10 4.61 1.54 1.92; H11 5.39 1.48 2.70; C12 4.27 0.28 1.26; C13 3.48 -0.80 1.99; H14 4.09 -1.21 2.81; H15 3.28 -1.66 1.31; C16 2.15 -0.30 2.60; H17 1.54 -1.18 2.89; H18 2.39 0.24 3.53; O19 5.40 4.12 1.50; Rh(s) -1.10 1.22 0.07; Rh(s) -0.43 -1.49 0.05; Rh(s) 1.14 1.68 -1.21; Rh(s) 3.49 0.76 -0.55; Rh(s) 3.04 3.46 -0.65; Rh(s) 5.52 2.53 0.15; Rh(s) 5.88 -0.14 0.06; Rh(s) 4.94 5.27 0.06"}}, "notes": ["Whatever has over nine atoms other than H is in a wider cell than the rest. Each energy is taken against its own cell's clean slab."], "run_times": ["a search for a fragment's poses with the learned potential PET-MAD (138 atoms): 1,245 s on 16 vCPUs (AMD EPYC).", "a search for a step's saddles with the learned potential PET-MAD (139 atoms): 2,586 s on 16 vCPUs (Intel Xeon).", "rev-vdW-DF2 search for a saddle and its ends in our DFT code, with the learned potential PET-MAD choosing the steps, 2 runs (139 atoms): 2,770 to 6,752 s each on 16 vCPUs (Intel Xeon).", "rev-vdW-DF2 relaxation of a slab in our DFT code (120 atoms): 124 s on 16 vCPUs (AMD EPYC).", "rev-vdW-DF2 single point on a slab in our DFT code, with a search for lower electronic states, 3 runs (120 to 139 atoms): 351 to 678 s each on 16 vCPUs (AMD EPYC, Intel Xeon).", "r²SCAN+rVV10 single point on a slab in our DFT code, with a search for lower electronic states, 2 runs (120 to 139 atoms): 295 to 371 s each on 16 vCPUs (AMD EPYC).", "optB88-vdW single point on a slab in our DFT code, with a search for lower electronic states, 2 runs (120 to 139 atoms): 85 to 175 s each on 16 vCPUs (AMD EPYC, Intel Xeon).", "RPBE single point on a slab in our DFT code, with a search for lower electronic states, 2 runs (120 to 139 atoms): 81 to 174 s each on 16 vCPUs (AMD EPYC, Intel Xeon).", "searches for saddles and their ends with a learned potential, and not DFT (139 atoms): 16 s on one shared H100.", "rev-vdW-DF2 force constants of an adsorbate by finite differences in our DFT code, 4 runs (139 atoms): 1,556 to 2,377 s each on 16 vCPUs (AMD EPYC)."]}